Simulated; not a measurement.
{"formula": "Ba6Au3In", "space_group": "P2_1/m", "property": "orbital make-up of the electronic states", "method": {"name": "r²SCAN, with Löwdin's projections of the states", "program": "our DFT code", "known_error": "In our tests on 61 crystals, our DFT code and VASP agreed within 0.05 eV on a centre and 1 point on a share nine times in ten, but another choice of orbitals often changes a share by 10 to 60% of itself, and typically moves a centre by 0.1 eV, or by 0.3 for an early metal's d and 0.7 for a metal's p."}, "notes": ["Our DFT code projects the states on free atoms' orbitals, made orthogonal by Löwdin's method, and our own script averages over energy, so counts and shares are approximate.", "A shell's centre is the mean energy of the middle 80% of its filled states, over all its element's atoms, and its marks are the means around their 10% and 90% points. Its count includes its share of the bonds, so a formally empty shell has one too.", "Energies are from the Fermi level, and states are counted down to −12 eV, or −17 for Ba 5p, In 5s and In 5p. A shell may have gaps between its marks, so its centre is a mean and needn't be a level. Weight in a distant band can pull a mark far out, and the centre too.", "Densities of states are of both spins, and are converged to about 5%, except beside narrow peaks and in dips. Those at the Fermi level are averaged over about 0.1 eV, so beside a steep edge they take in its tail.", "The rest of the states lies in shells that aren't named, such as most elements' outer s, or in no orbital, as between the atoms. Most metals' empty p shells aren't projected on, so their neighbours' counts and shares take in part of that weight.", "The empty d shell of Ba is projected on for the shares, and not for the counts.", "The d shell of Ba is wide enough to take in part of the neighbours' states, so its weight at the Fermi level can be too high.", "These states are calculated without spin–orbit coupling, which would split Au 5d, Ba 5p and In 5p."], "values": {"filled_shells": {"Ba 5p": {"electrons_per_atom": 6.0, "centre_eV": -14.49, "lower_mark_eV": -14.7, "upper_mark_eV": -14.2}, "Au 5d": {"electrons_per_atom": 9.9, "centre_eV": -4.81, "lower_mark_eV": -5.0, "upper_mark_eV": -4.6}, "In 5s": {"electrons_per_atom": 1.7, "centre_eV": -4.93, "lower_mark_eV": -5.3, "upper_mark_eV": -3.5}, "In 5p": {"electrons_per_atom": 3.1, "centre_eV": -0.73, "lower_mark_eV": -2.9, "upper_mark_eV": -0.2}}, "states_at_the_fermi_level_per_eV_per_atom": 0.75, "mean_states_per_eV_per_atom_in_ranges_from_the_fermi_level": {"−1.5 to 0 eV": 0.66, "−0.3 to 0 eV": 0.72, "0 to 0.3 eV": 0.85, "0 to 1.5 eV": 1.3}, "shares_at_the_fermi_level_percent": {"Ba 5d": 58, "In 5p": 17, "Au 5d": 1, "the rest": 23}, "states_at_the_fermi_level_per_eV_per_atom_of_its_element": {"Ba 5d": 0.73, "Au 5d": 0.022, "In 5s": 0.027, "In 5p": 1.27}}, "structure": {"cell": {"a": 13.648, "b": 4.753, "c": 14.086, "beta": 108.67}, "sites": [["Ba", "2e", 0.0254, 0.25, 0.3881], ["Ba", "2e", 0.1079, 0.25, 0.9453], ["Ba", "2e", 0.3746, 0.25, 0.5338], ["Ba", "2e", 0.5758, 0.25, 0.9075], ["Ba", "2e", 0.7043, 0.25, 0.2452], ["Ba", "2e", 0.7741, 0.25, 0.7342], ["Au", "2e", 0.0554, 0.25, 0.1637], ["Au", "2e", 0.3401, 0.25, 0.9209], ["Au", "2e", 0.8163, 0.25, 0.4991], ["In", "2e", 0.4479, 0.25, 0.2961]], "relaxed_in": "r²SCAN", "starting_structure": "a calculated one from the Alexandria database"}, "ground_state": {"method": "r²SCAN", "program": "our DFT code", "energy_above_hull_meV_per_atom": 39, "magnetic_order": "none"}, "notes_on_the_results": {"notes": ["Within 1.5 eV of the Fermi level the density of states, per eV and atom and averaged over about 0.1 eV, is highest (1.82) at +1.00 eV. Within 1.5 eV of the Fermi level it is lowest (0.28) at the lower end of that range."]}, "run_times": {"this_property": ["Our DFT code, r²SCAN single point with density of states, 2 runs (20 atoms, 72 k-points, 350-point k-mesh for the density of states): 3.2 min each on 16 vCPUs (Intel Xeon).", "Of these, the runs added for the analysis of the shells (methods run: r²SCAN) used 51 vCPU-minutes.", "Of these, the runs added for the analysis of the Fermi level (methods run: r²SCAN) used 52 vCPU-minutes.", "A calculation may also rest on runs that weren't added for it."]}}